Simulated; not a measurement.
{"formula": "BaLaBi", "space_group": "I4/mmm", "property": "magnetic ground state among collinear orders", "method": {"name": "r²SCAN+rVV10", "program": "dft", "known_error": "On metals with no moment on V to Ni or in an f shell in our tests, it told rightly whether a magnet has a net moment or is an antiferromagnet in 4 of 7, gave moments to 7 of 18 that have no magnetic order, and made weak magnets' moments several times too large. Its competing phases and elements may have used any of our builds. Put on one zero, their energies agreed within 0.13 meV per atom in nine of ten, but about one magnetic run in fifty ended in another state."}, "notes": ["The moments are spins alone, and a site's is that within a sphere whose radius is about 0.4 of its atom's shortest bond.", "The values with spin–orbit coupling rest on a further run, with no atom moved and the spins started along c. All the others leave it out.", "The polarisation is averaged over about 0.1 eV.", "r²SCAN+rVV10 can give a metal moments that are too large, or that the real one lacks, and can choose the wrong order."], "caution": "Some of these results are doubtful; see the notes after them.", "values": {"magnetic_order": "ferromagnetic", "kind_of_order_is_decided_in_this_method": false, "net_moment_μB_per_formula_unit": 0.83, "magnetisation_T": 0.082, "site_moments_μB": {"Ba": 0.05, "La": 0.42}, "spin_polarisation_at_fermi_level_percent": 45, "with_spin_orbit": {"sizes_of_spin_moments_μB": {"La": 0.42}, "net_spin_moment_μB_per_formula_unit": 0.82}, "without_it_on_the_same_k_points": {"sizes_of_spin_moments_μB": {"La": 0.43}, "net_spin_moment_μB_per_formula_unit": 0.83}, "list_of_orders": [{"order": "parallel spins", "energy_meV_per_magnetic_atom": 0}, {"order": "spins opposed in none of the La–La pairs at 3.52 Å and all at 9.54 Å", "energy_meV_per_magnetic_atom": 1.5}, {"order": "spins opposed in half of the La–La pairs at 3.52 Å and all at 9.54 Å (0.2 μB on La)", "energy_meV_per_magnetic_atom": 16.4}, {"order": "spins opposed in half of the La–La pairs at 3.52 Å and none at 9.54 Å (0.2 μB on La)", "energy_meV_per_magnetic_atom": 16.8}]}, "structure": {"cell": {"a": 4.976, "c": 19.104}, "sites": [["Ba", "4e", 0, 0, 0.1776], ["La", "4c", 0, 0.5, 0], ["Bi", "4e", 0, 0, 0.3718]], "relaxed_in": "r²SCAN+rVV10", "starting_structure": "a calculated one, made by putting other elements into a structure from the Materials Project or the Crystallography Open Database and relaxing it with the learned potential PET-OMat"}, "ground_state": {"method": "r²SCAN+rVV10", "program": "dft", "energy_above_hull_meV_per_atom": 24}, "notes_on_the_results": {"notes": ["By their coarse meshes of k-points, the list's energies can be several meV off.", "The magnetic order is undecided, since the lowest states are too close to rank with confidence. One of them has opposed spins and no net moment, and the values are for another.", "This is the lowest state found from eight collinear starts. The list's distances and energies, per La, are from rougher runs with fewer k-points, on the structure relaxed from parallel spins. With the two compared states relaxed and with the full k-points, the best other state lies 1.9 meV per La higher. The list leaves out further states, from +17.0 up."]}}